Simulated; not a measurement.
{"formula": "SrPd3Bi2", "space_group": "C2/m", "property": "orbital make-up of the electronic states", "method": {"name": "r²SCAN, with Löwdin's projections of the states", "program": "our DFT code", "known_error": "In our tests on 61 crystals, our DFT code and VASP agreed within 0.05 eV on a centre and 1 point on a share nine times in ten, but another choice of orbitals often changes a share by 10 to 60% of itself, and typically moves a centre by 0.1 eV, or by 0.3 for an early metal's d and 0.7 for a metal's p."}, "notes": ["Our DFT code projects the states on free atoms' orbitals, made orthogonal by Löwdin's method, and our own script averages over energy, so counts and shares are approximate.", "A shell's centre is the mean energy of the middle 80% of its filled states, over all its element's atoms, and its marks are the means around their 10% and 90% points. Its count includes its share of the bonds, so a formally empty shell has one too.", "Energies are from the Fermi level, and states are counted down to −12 eV, or −17 for Bi 6s and Bi 6p. A shell may have gaps between its marks, so its centre is a mean and needn't be a level. Weight in a distant band can pull a mark far out, and the centre too.", "Densities of states are of both spins, and are converged to about 5%, except beside narrow peaks and in dips. Those at the Fermi level are averaged over about 0.1 eV, so beside a steep edge they take in its tail.", "The rest of the states lies in shells that aren't named, such as most elements' outer s, or in no orbital, as between the atoms. Most metals' empty p shells aren't projected on, so their neighbours' counts and shares take in part of that weight.", "The empty d shell of Sr is projected on for the shares, and not for the counts.", "The d shell of Sr is wide enough to take in part of the neighbours' states, so its weight at the Fermi level can be too high.", "These states are calculated without spin–orbit coupling, which would split Bi 6p."], "structure": {"cell": {"a": 17.139, "b": 4.815, "c": 6.735, "beta": 99.96}, "sites": [["Sr", "4i", 0.1181, 0, 0.1555], ["Pd", "4i", 0.069, 0, 0.6383], ["Pd", "4i", 0.2955, 0, 0.1006], ["Pd", "4i", 0.3663, 0, 0.5038], ["Bi", "4i", 0.2301, 0, 0.6982], ["Bi", "4i", 0.4809, 0, 0.2399]], "relaxed_in": "r²SCAN", "starting_structure": "a calculated one from the Alexandria database"}, "values": {"filled_shells": {"Pd 4d": {"electrons_per_atom": 9.5, "centre_eV": -2.8, "lower_mark_eV": -4.3, "upper_mark_eV": -1.5}, "Bi 6s": {"electrons_per_atom": 1.8, "centre_eV": -11.27, "lower_mark_eV": -12.1, "upper_mark_eV": -5.8}, "Bi 6p": {"electrons_per_atom": 3.5, "centre_eV": -3.18, "lower_mark_eV": -5.1, "upper_mark_eV": -0.6}}, "states_at_the_fermi_level_per_eV_per_atom": 0.45, "mean_states_per_eV_per_atom_in_ranges_from_the_fermi_level": {"−1.5 to 0 eV": 0.57, "−0.3 to 0 eV": 0.45, "0 to 0.3 eV": 0.43, "0 to 1.5 eV": 0.35}, "shares_at_the_fermi_level_percent": {"Bi 6p": 43, "Pd 4d": 32, "Sr 4d": 12, "Bi 6s": 3, "the rest": 10}, "states_at_the_fermi_level_per_eV_per_atom_of_its_element": {"Sr 4d": 0.32, "Pd 4d": 0.28, "Bi 6s": 0.041, "Bi 6p": 0.58}}, "ground_state": {"method": "r²SCAN", "program": "our DFT code", "energy_above_hull_meV_per_atom": 6, "magnetic_order": "none"}, "notes_on_the_results": {"notes": ["Within 1.5 eV of the Fermi level the density of states, per eV and atom and averaged over about 0.1 eV, is highest (0.82) at −1.30 eV. Within 1.5 eV of the Fermi level it is lowest (0.31) at +0.75 eV."]}, "run_times": {"this_property": ["Our DFT code, r²SCAN single point with density of states, 2 runs (12 atoms, 384 k-points, 1,960-point k-mesh for the density of states): 1.9 to 2.1 min each on 16 vCPUs (AMD EPYC).", "Of these, the runs added for the analysis of the shells (methods run: r²SCAN) used 34 vCPU-minutes.", "Of these, the runs added for the analysis of the Fermi level (methods run: r²SCAN) used 30 vCPU-minutes.", "A calculation may also rest on runs that weren't added for it."]}}